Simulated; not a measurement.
{"formula": "CuSbS2", "space_group": "Pnma", "property": "relaxed structure and ground state", "method": {"name": "r²SCANh", "program": "dft", "in_general": "The crystal is relaxed with density functional theory in a plane-wave PAW code, using r²SCANh, a hybrid of r²SCAN with a tenth of exact exchange, with spin. DFT starts from a learned potential's guess (PET-MAD or PET-OMat) where that lies near the starting structure, and from the starting structure too where the guess goes far. A few collinear magnetic orders are tried wherever a moment survives, and the relaxation keeps the starting symmetry unless such an order lowers it. All this is at 0 K, for perfectly ordered crystals, without zero-point energy, spin–orbit coupling, a Hubbard U or long-range dispersion forces. Here r²SCAN relaxes each crystal first and searches its magnetic orders. r²SCANh then relaxes it again on a coarser k-mesh, and its energy is corrected to the usual mesh by the change that r²SCAN shows between the two. That leaves an error of about 2 meV per atom in an insulator, and up to 20 in a metal. Where both functionals give a crystal no moments and a gap of over 0.15 eV, and r²SCAN shows that the coarser mesh displaces its structure, that is corrected in the same way."}, "values": {"volume_Å3_per_atom": 20.98, "density_g_per_cm3": 4.93, "formation_energy_eV_per_atom": -0.336, "band_gap_eV": 1.52, "least_direct_gap_eV": 1.54, "magnetic_order": "none"}, "structure": {"cell": {"a": 6.067, "b": 3.789, "c": 14.606}, "sites": [["Cu", "4c", 0.2469, 0.25, 0.1735], ["Sb", "4c", 0.2695, 0.25, 0.9328], ["S", "4c", 0.1247, 0.25, 0.3225], ["S", "4c", 0.378, 0.25, 0.5989]], "relaxed_in": "r²SCANh", "starting_structure": "a measured one from the Crystallography Open Database", "before_relaxation": {"space_group": "Pnma", "cell": {"a": 6.016, "b": 3.797, "c": 14.499}, "sites": [["Cu", "4c", 0.2463, 0.25, 0.1721], ["Sb", "4c", 0.2755, 0.25, 0.9364], ["S", "4c", 0.131, 0.25, 0.3213], ["S", "4c", 0.376, 0.25, 0.596]]}}, "measured": ["Measured at an unlisted temperature: a = 6.016 Å, b = 3.797 Å and c = 14.499 Å (Razmara et al., Mineralogical Magazine, 1997; COD 9009503). The relaxed volume is 1.4% larger. In the measured cell, the relaxed fractional coordinates put every atom within 0.07 Å of its measured place."], "notes_on_the_results": {"notes": ["Relaxed CuSbS₂: space group Pnma, 16 atoms in the primitive cell, 20.98 Å³ per atom, 4.93 g/cm³", "Neighbours: Cu has 4 S (1 at 2.29, 1 at 2.30 and 2 at 2.31 Å) [CuS₄ tetrahedron]. Sb has 5 S (1 at 2.42, 2 at 2.57 and 2 at 3.21 Å) [SbS₃ trigonal pyramid; 1 more S at 3.72 Å]. S1 has 2 Cu at 2.29 and 2.30 Å (110° apart) and 2 Sb at 2.57 Å. S2 has 2 Cu at 2.31 Å and 3 Sb (1 at 2.42 and 2 at 3.21 Å). The shortest Cu–Sb distance is 3.52 Å, Cu–Cu 3.77 Å and Sb–Sb 3.79 Å.", "The strongest bonds, judged by their lengths, form layers, and the shortest contact between those is Sb–S at 3.21 Å.", "Formation energy: −0.336 eV per atom, from fcc Cu (space group Fm-3m), rhombohedral Sb (space group R-3m) and orthorhombic S₈ (space group Fddd).", "Magnetism: no moments. No lower state with moments came from a search in r²SCAN, or from a start with high spins in r²SCANh.", "r²SCAN had relaxed the crystal to 20.99 Å³ per atom.", "Band gap (r²SCANh): 1.52 eV, indirect, from Γ to a point near k = (0.19, 0, 0). At their nearest, the two edges' k-points lie 0.20 Å⁻¹ apart. The least direct gap is 1.54 eV, at a point near k = (0.14, 0, 0). On this structure r²SCAN's gap is 0.94 eV, and its least direct gap is 0.97 eV. Here k is in the reciprocal axes of the conventional cell."]}, "run_times": {"this_calculation": ["r²SCAN single point, 4 runs (16 atoms): from 9 s (24 k-points) to 31 s (24 k-points, spin-polarised) on 4 vCPUs (AMD EPYC), summing to 77 s.", "r²SCAN relaxation, 2 runs (16 atoms): 21 s (112 k-points, 2 steps) and 49 s (56 k-points, 13 steps) on 16 vCPUs.", "r²SCANh single point, 5 runs (16 atoms): from 64 s (24 k-points) to 3.4 min (64 k-points) on 16 vCPUs, summing to 11 min.", "PBEsol+U single point (16 atoms, 8 k-points, spin-polarised): 15 s on 4 vCPUs (Intel Xeon).", "r²SCANh relaxation (16 atoms, 24 k-points, 8 steps): 9.2 min on 16 vCPUs (AMD EPYC).", "r²SCAN single point with band energies (16 atoms, 80 k-points, bands at 103 k-points): 12 s on 16 vCPUs (AMD EPYC).", "r²SCAN single point with band energies, 2 runs (16 atoms, 80 k-points): 18 s (bands at 18 k-points) and 33 s (bands at 6 k-points) on 4 vCPUs.", "r²SCANh single point with band energies (16 atoms, 64 k-points, bands at 3 k-points): 3.4 min on 16 vCPUs (AMD EPYC).", "Together these used 6.7 vCPU-hours."]}}